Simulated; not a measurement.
{"formula": "SrLaY2Co", "space_group": "P4/mmm", "property": "magnetic moments under pressure", "method": {"name": "r²SCAN, from cells of slightly less and more volume with the shape and atoms relaxed, at 0 K", "program": "dft", "known_error": "In our tests of r²SCAN on three strongly magnetic metals, the net moment's fall with pressure was within 12% of the measured one in two of them, but three times too small in YFe₂, and in 29 crystals whose d ln m/d ln V was 1 or more, another meta-GGA found no magnetic order in half, and typically differed by a factor of two in the rest."}, "notes": ["The remaining notes are on the crystal's structure and ground state.", "r²SCAN puts the magnetic metals Cr, Fe and Co too low in energy beside many of their compounds, so one that has been made can seem unstable, most of all where that element is among its competing phases."], "caution": "The crystal's structure or ground state is in some doubt; see the notes after the results.", "values": {"log_moment_slope_with_log_volume": 3.85, "hydrostatic_bulk_modulus_GPa": 35.2}, "structure": {"cell": {"a": 5.56, "c": 5.403}, "sites": [["Sr", "1a", 0, 0, 0], ["La", "1c", 0.5, 0.5, 0], ["Y", "2e", 0, 0.5, 0.5], ["Co", "1d", 0.5, 0.5, 0.5]], "relaxed_in": "r²SCAN", "starting_structure": "a calculated one from the Alexandria database"}, "ground_state": {"method": "r²SCAN", "program": "dft", "energy_above_hull_meV_per_atom": 91, "magnetic_order": "antiferromagnetic"}, "notes_on_the_results": {"notes": ["With 2% less and more volume (steps of 0.02 in ln V), and the shape and atoms relaxed, in the same magnetic order, the pressure changes by +0.73 and −0.68 GPa, which is a bulk modulus of 35.2 GPa. Each 1% of volume changes a by 0.31% and c by 0.39%.", "The integral of the spin density's size, which is 0.46 μB per atom, changes by −8.08% when squeezed and by +7.34% when stretched, so d ln m/d ln V is 3.85.", "The remaining notes are on the crystal's structure and ground state.", "Only some starts reach its moments, and DFT often gives such a metal moments that the real one lacks, so this one's may not be real."]}, "run_times": {"this_property": ["r²SCAN relaxation in a fixed cell, 5 runs (10 atoms, 294 k-points, spin-polarised, 1 step): 22 to 38 s each on 16 vCPUs (Intel Xeon), summing to 2.5 min."]}}